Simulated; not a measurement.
{"formula": "Ba2HfTcO6", "space_group": "Fm-3m", "property": "orbital make-up of the electronic states", "method": {"name": "r²SCAN, with Löwdin's projections of the states", "program": "our DFT code", "known_error": "In our tests on 61 crystals, our DFT code and VASP agreed within 0.05 eV on a centre and 1 point on a share nine times in ten, but another choice of orbitals often changes a share by 10 to 60% of itself, and typically moves a centre by 0.1 eV, or by 0.3 for an early metal's d and 0.7 for a metal's p."}, "notes": ["Our DFT code projects the states on free atoms' orbitals, made orthogonal by Löwdin's method, and our own script averages over energy, so counts and shares are approximate.", "A shell's centre is the mean energy of the middle 80% of its filled states, over all its element's atoms, and its marks are the means around their 10% and 90% points. Its count includes its share of the bonds, so a formally empty shell has one too.", "What a shell has below the lowest energy that is counted, as in the 2s bands of N, O and F, is left out, so its count can be short.", "Energies are from the valence-band top, and states are counted down to −12 eV, or −17 for Ba 5p. A shell may have gaps between its marks, so its centre is a mean and needn't be a level. Weight in a distant band can pull a mark far out, and the centre too.", "The shares of the highest filled and the lowest empty state are means over any states that are degenerate with them. Those within 0.3 eV can differ, since a flatter band nearby can outweigh that state.", "The rest of the states lies in shells that aren't named, such as most elements' outer s, or in no orbital, as between the atoms. Most metals' empty p shells aren't projected on, so their neighbours' counts and shares take in part of that weight.", "The empty d shell of Ba is projected on for the shares, and not for the counts.", "The d shell of Ba is wide enough to take in part of the neighbours' states, so its weight in the filled states can be too high.", "These states are calculated without spin–orbit coupling, which would split Ba 5p and Hf 5d.", "The remaining notes are on the crystal's structure and ground state.", "r²SCAN can choose the wrong magnetic order, or give one to a crystal that really has none."], "caution": "The crystal's structure or ground state is in some doubt; see the notes after the results.", "structure": {"cell": {"a": 8.212}, "sites": [["Ba", "8c", 0.25, 0.25, 0.25], ["Hf", "4a", 0, 0, 0], ["Tc", "4b", 0.5, 0.5, 0.5], ["O", "24e", 0.2534, 0, 0]], "relaxed_in": "r²SCAN", "starting_structure": "a calculated one from the Alexandria database"}, "values": {"filled_shells": {"Ba 5p": {"electrons_per_atom": 5.9, "centre_eV": -11.96, "lower_mark_eV": -12.3, "upper_mark_eV": -10.5}, "Hf 5d": {"electrons_per_atom": 1.8, "centre_eV": -4.43, "lower_mark_eV": -6.1, "upper_mark_eV": -2.3}, "Tc 4d": {"electrons_per_atom": 4.8, "centre_eV": -3.58, "lower_mark_eV": -6.1, "upper_mark_eV": -0.4}, "O 2p": {"electrons_per_atom": 5.1, "centre_eV": -3.6, "lower_mark_eV": -5.7, "upper_mark_eV": -2.0}}, "shares_within_0.3_eV_of_the_valence_band_top_percent": {"Tc 4d": 54, "O 2p": 42, "Ba 5d": 2, "the rest": 2}, "shares_within_0.3_eV_of_the_conduction_band_bottom_percent": {"Tc 4d": 70, "Hf 5d": 19, "O 2p": 6, "Ba 5d": 4, "the rest": 1}, "shares_of_the_highest_filled_state_percent": {"Tc 4d": 53, "O 2p": 45, "Ba 5d": 1, "the rest": 1}, "shares_of_the_lowest_empty_state_percent": {"Tc 4d": 71, "Hf 5d": 22, "Ba 5d": 4, "O 2p": 3, "the rest": 1}}, "ground_state": {"method": "r²SCAN", "program": "our DFT code", "energy_above_hull_meV_per_atom": 0, "magnetic_order": "antiferromagnetic"}, "notes_on_the_results": {"notes": ["The highest energy at which Ba 5p holds most of the states is −11.65 eV, and the next band begins 0.05 eV above that.", "The remaining notes are on the crystal's structure and ground state.", "Without a U, the gap in r²SCAN of a compound with moments on an open d shell can be several times too narrow."]}, "run_times": {"this_property": ["Our DFT code, r²SCAN single point with density of states, 2 runs (20 atoms, 75 k-points, 700-point k-mesh for the density of states, spin-polarised): 64 to 85 s each on 16 vCPUs (Intel Xeon).", "Of these, the runs added for the analysis of the shells (methods run: r²SCAN) used 23 vCPU-minutes.", "Of these, the runs added for the analysis of the band edges (methods run: r²SCAN) used 17 vCPU-minutes.", "A calculation may also rest on runs that weren't added for it."]}}